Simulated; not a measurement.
{"formula": "K2MnH5", "space_group": "P4/mmm", "property": "band gap", "method": {"name": "HSE06, without phonons or spin–orbit coupling", "program": "dft", "known_error": "In our tests on 44 magnetic insulators of 3d metals, HSE06 missed the measured gap, mostly an edge of absorption, by 0.7 eV on average, and was usually too wide."}, "notes": ["Whether the gap is direct is judged in the zone of the magnetic cell, which is twice as large as the crystal's primitive cell and folds its bands.", "The remaining notes are on the crystal's structure and ground state.", "r²SCAN can choose the wrong magnetic order, or give one to a crystal that really has none."], "caution": "The crystal's structure or ground state is in some doubt; see the notes after the results.", "values": {"band_gap_eV": 2.01, "gap_type": "indirect", "least_direct_gap_eV": 2.07}, "structure": {"cell": {"a": 5.76, "c": 3.892}, "sites": [["K", "2e", 0, 0.5, 0.5], ["Mn", "1a", 0, 0, 0], ["H", "1b", 0, 0, 0.5], ["H", "4j", 0.2077, 0.2077, 0]], "relaxed_in": "r²SCAN", "starting_structure": "a calculated one, made by putting other elements into a structure from the Materials Project or the Crystallography Open Database and relaxing it with the learned potential PET-OMat"}, "ground_state": {"method": "r²SCAN", "program": "dft", "energy_above_hull_meV_per_atom": 9, "band_gap_eV": 0.83, "magnetic_order": "antiferromagnetic"}, "notes_on_the_results": {"notes": ["The remaining notes are on the crystal's structure and ground state.", "In rougher runs, whose k-points may differ, another magnetic order lies only 1.0 meV per Mn above the one that is given, and has a gap in r²SCAN that is about 0.6 eV narrower."]}, "run_times": {"this_property": ["HSE06 single point with band energies (16 atoms, 3×3×3 k-mesh, bands at 8 k-points, spin-polarised): 32 s on 16 vCPUs (Intel Xeon)."]}}